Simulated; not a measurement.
{"formula": "Zr6MnGa2", "space_group": "P-62m", "property": "electric field gradients and quadrupole couplings", "method": {"name": "r²SCAN", "program": "dft", "known_error": "In our tests on 74 crystals, none a known magnet or with a U, 83 quadrupole couplings lay typically 10% from the measured ones, but small ones can be far off, and in four salts with nearly degenerate d orbitals Fe's Mössbauer splittings were mostly 1.6 to 3 times too large."}, "notes": ["The gradients are for atoms at rest. Vzz is the tensor's principal value of largest size. A coupling is the size of eQVzz/h, for the isotope's tabulated quadrupole moment Q (Stone, IAEA, INDC(NDS)-0833, 2021). A site's number counts its element's sites in the structure's order.", "The remaining notes are on the crystal's structure and ground state.", "r²SCAN can give a metal moments that are too large, or that the real one lacks, and can choose the wrong order."], "caution": "Some of these results are doubtful; see the notes after them.", "values": {"sites": {"Zr1": {"Vzz_1e21_V_per_m2": -6.5, "asymmetry": 0.22, "isotope": "91Zr", "quadrupole_coupling_size_MHz": 27.6, "highest_NQR_line_MHz": 8.21}, "Zr2": {"Vzz_1e21_V_per_m2": 2.85, "asymmetry": 0.37, "isotope": "91Zr", "quadrupole_coupling_size_MHz": 12.1, "highest_NQR_line_MHz": 3.55}, "Mn": {"Vzz_1e21_V_per_m2": 4.57, "asymmetry": 0.14, "isotope": "55Mn", "quadrupole_coupling_size_MHz": 36.5, "highest_NQR_line_MHz": 10.9}, "Ga": {"Vzz_1e21_V_per_m2": 8.66, "asymmetry": 0.01, "Vzz_axis": "along c", "isotope": "69Ga", "quadrupole_coupling_size_MHz": 35.8, "highest_NQR_line_MHz": 17.9}}}, "structure": {"cell": {"a": 7.762, "c": 3.492}, "sites": [["Zr", "3f", 0.4011, 0, 0], ["Zr", "3g", 0.7473, 0, 0.5], ["Mn", "1a", 0, 0, 0], ["Ga", "2d", "1/3", "2/3", 0.5]], "relaxed_in": "r²SCAN", "starting_structure": "a calculated one from the Alexandria database"}, "ground_state": {"method": "r²SCAN", "program": "dft", "energy_above_hull_meV_per_atom": 57, "magnetic_order": "antiferromagnetic"}, "notes_on_the_results": {"notes": ["By Löwdin's projections, Ga's p orbital along the axis of Vzz holds 0.75 electrons, and the two across it 0.96 each on average. These counts move charge from anions to cations, so they compare only between sites with like neighbours, and to about 0.03 electron. In our tests such counts followed large changes of a gradient, but not always those of about 10%.", "At Zr1, Zr2 and Mn, a coarser mesh of k-points may change the gradient by up to a quarter, or by 0.04 × 10²¹ V/m² where it is small.", "The gradients are those of the magnetic state, whose order, uneven filling of the orbitals or slight distortion can give a site a gradient or an asymmetry that the structure's symmetry forbids. Where it makes a site's atoms differ, the largest is given. Vzz runs from −6.50 to −6.01 at Zr1 and from +2.39 to +2.85 at Zr2. An NQR line leaves out the hyperfine field of that order, which would split it."]}, "run_times": {"this_property": ["r²SCAN single point with electric field gradients, 2 runs (18 atoms, spin-polarised): 83 s (264 k-points) and 2.1 min (504 k-points) on 16 vCPUs (AMD EPYC).", "r²SCAN single point (18 atoms, 336 k-points, spin-polarised): 2.5 min on 16 vCPUs (AMD EPYC).", "Together these used 95 vCPU-minutes."]}}